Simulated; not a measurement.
{"formula": "ZnMoO4", "space_group": "P-1", "property": "vacancy", "of": {"defect": "O vacancy", "site": ["O", "2i", 0.2642, 0.8668, 0.7625], "charge": 0}, "method": {"name": "r²SCAN supercell, relaxed in a fixed cell", "program": "dft", "known_error": "In 25 pure metals the vacancy's energy was 0.3 eV from the measured one on average and up to 1.1 eV off, and O's in twelve oxides 0.8 eV and up to 1.9; no alloy or metallic compound was checked, and of magnetic compounds only two oxides, whose O vacancies were 0.3 and 0.9 eV too high."}, "notes": ["It is in a supercell of 108 atoms that repeats every 11.4 Å.", "In the compound the chemical potential of O is at most its element's, and wherever it is lower, the vacancy costs less by as much.", "Only the neutral defect was calculated, though in a crystal with a gap a charged one may cost less.", "An element's sites are numbered in the order in which the structure lists them.", "The remaining notes are on the crystal's structure and ground state.", "In a wide-gap oxide of Ti, V, Nb, Ta, Mo or W, the gap in r²SCAN is typically 0 to 15% below the measured edge of absorption, by our tests."], "structure": {"cell": {"a": 6.955, "b": 8.341, "c": 9.695, "alpha": 96.59, "beta": 107.03, "gamma": 101.72}, "sites": [["Zn", "2i", 0.0321, 0.1144, 0.2875], ["Zn", "2i", 0.2537, 0.6951, 0.91], ["Zn", "2i", 0.4661, 0.3054, 0.512], ["Mo", "2i", 0.0224, 0.2962, 0.625], ["Mo", "2i", 0.3003, 0.3969, 0.1602], ["Mo", "2i", 0.4944, 0.0111, 0.2434], ["O", "2i", 0.0221, 0.123, 0.7143], ["O", "2i", 0.0486, 0.268, 0.143], ["O", "2i", 0.1424, 0.272, 0.4837], ["O", "2i", 0.1519, 0.4805, 0.753], ["O", "2i", 0.235, 0.7011, 0.4613], ["O", "2i", 0.2545, 0.5618, 0.0725], ["O", "2i", 0.2642, 0.8668, 0.7625], ["O", "2i", 0.3398, 0.9048, 0.07], ["O", "2i", 0.3506, 0.1374, 0.3179], ["O", "2i", 0.441, 0.2892, 0.0768], ["O", "2i", 0.4466, 0.4776, 0.3501], ["O", "2i", 0.4498, 0.1345, 0.6462]], "relaxed_in": "r²SCAN", "starting_structure": "a measured one from the Crystallography Open Database"}, "values": {"formation_energy_with_its_atom_put_in_its_element_eV": 4.68, "the_same_with_no_atom_moved_eV": 5.26, "element_as": "O₂ molecules", "change_of_net_moment_muB": 0.0}, "ground_state": {"method": "r²SCAN", "program": "dft", "energy_above_hull_meV_per_atom": 0, "magnetic_order": "none"}, "notes_on_the_results": {"notes": ["Of the sites that DFT relaxed, the cheapest is O7.", "Relaxing moves the nearest atoms: 1 Mo by 0.10 Å inwards; 2 Zn by between 0.70 Å inwards and 0.14 Å outwards. The distances that shorten by 0.4 Å or more, to under 3.6 Å, are 1 Mo–Zn from 3.55 to 2.77 Å, 1 Mo–O from 3.00 to 2.37 Å, 1 O–Zn from 3.83 to 3.16 Å, 1 O–Zn from 3.83 to 3.32 Å and 1 O–Zn from 4.63 to 3.53 Å.", "The crystal's gap in r²SCAN is 3.90 eV, and the vacancy leaves 2.0 electrons in it, about 1.6 eV above the valence band.", "A learned potential (PET-OMat) gave DFT its first guesses. It also pushed the atoms around this vacancy to look for other minima, and the lowest that it reached in that way led DFT to a higher form. From the undistorted crystal, DFT reached the same energy. Also relaxed: O12 from a pushed guess, 0.05 eV higher (its largest move is Zn's 0.82 Å, its shortest new contact is Mo–Zn at 2.75 Å and its highest filled level lies about 1.3 eV above the valence band); O5 from a pushed guess, 0.11 eV higher (its largest move is Zn's 0.88 Å, its shortest new contact is Mo–Zn at 2.76 Å and its highest filled level lies about 1.1 eV above the valence band); O8, 0.12 eV higher (its largest move is Zn's 0.86 Å, its shortest new contact is Mo–Zn at 2.75 Å and its highest filled level lies about 1.4 eV above the valence band); O11, 0.16 eV higher; O2, 0.21 eV higher; O10, 0.24 eV higher; O12 from its first guess, 0.32 eV higher; O5 from its first guess, 0.35 eV higher; O9, 0.39 eV higher; O7 from a pushed guess, 0.49 eV higher. Further sites were relaxed only with that potential, which can't rule out O6, O4, O1 and O3."]}, "run_times": {"this_property": ["The learned potential PET-OMat, relaxations of a supercell with a vacancy (107 atoms, 12 defect positions): 7.3 min on 16 vCPUs (Intel Xeon).", "r²SCAN relaxation in a fixed cell, 23 runs (4 k-points): from 48 s (108 atoms, 6 steps) to 4.9 min (107 atoms, spin-polarised, 13 steps) on 16 vCPUs (AMD EPYC), summing to 40 min.", "r²SCAN single point, 53 runs: from 14 s (36 atoms, 36 k-points) to 93 s (107 atoms, 4 k-points, spin-polarised) on 16 vCPUs, summing to 47 min.", "r²SCAN single point (36 atoms, 12 k-points): 20 s on 4 vCPUs (AMD EPYC).", "Together these used 25 vCPU-hours.", "Its runs, timed or not, include those on the perfect crystal, but not any shared ones behind its element's energy."]}}